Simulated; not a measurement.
{"formula": "CaLuCuSeS2", "space_group": "Cmcm", "property": "orbital make-up of the electronic states", "method": {"name": "r²SCAN, with Löwdin's projections of the states", "program": "our DFT code", "known_error": "In our tests on 61 crystals, our DFT code and VASP agreed within 0.05 eV on a centre and 1 point on a share nine times in ten, but another choice of orbitals often changes a share by 10 to 60% of itself, and typically moves a centre by 0.1 eV, or by 0.3 for an early metal's d and 0.7 for a metal's p."}, "notes": ["Our DFT code projects the states on free atoms' orbitals, made orthogonal by Löwdin's method, and our own script averages over energy, so counts and shares are approximate.", "A shell's centre is the mean energy of the middle 80% of its filled states, over all its element's atoms, and its marks are the means around their 10% and 90% points. Its count includes its share of the bonds, so a formally empty shell has one too.", "Energies are from the valence-band top, and states are counted down to −12 eV, or −17 for Lu 5d, Se 4p and S 3p. A shell may have gaps between its marks, so its centre is a mean and needn't be a level. Weight in a distant band can pull a mark far out, and the centre too.", "The shares of the highest filled and the lowest empty state are means over any states that are degenerate with them. Those within 0.3 eV can differ, since a flatter band nearby can outweigh that state.", "The rest of the states lies in shells that aren't named, such as most elements' outer s, or in no orbital, as between the atoms. Most metals' empty p shells aren't projected on, so their neighbours' counts and shares take in part of that weight.", "The empty d shell of Ca is projected on for the shares, and not for the counts.", "The d shells of Ca and Lu are wide enough to take in part of the neighbours' states, so their weight in the filled states can be too high.", "r²SCAN puts Lu's filled 4f levels too high, so their centre is too shallow.", "These states are calculated without spin–orbit coupling, which would split Lu 4f and Se 4p.", "The remaining notes are on the crystal's structure and ground state.", "r²SCAN puts Cu's and Ag's filled d levels too high, so such a compound's gap is typically 0.6 to 1.1 eV too narrow, and can close."], "structure": {"cell": {"a": 3.837, "b": 12.841, "c": 10.316}, "sites": [["Ca", "4c", 0, 0.2315, 0.25], ["Lu", "4a", 0, 0, 0], ["Cu", "4c", 0, 0.5249, 0.25], ["Se", "4c", 0, 0.9063, 0.25], ["S", "8f", 0, 0.3665, 0.5737]], "relaxed_in": "r²SCAN", "starting_structure": "a calculated one from the Open Quantum Materials Database"}, "values": {"filled_shells": {"Lu 5d": {"electrons_per_atom": 2.0, "centre_eV": null, "lower_mark_eV": null, "upper_mark_eV": -1.2}, "Lu 4f": {"electrons_per_atom": 14.0, "centre_eV": -4.77, "lower_mark_eV": -4.9, "upper_mark_eV": -4.7}, "Cu 3d": {"electrons_per_atom": 9.7, "centre_eV": -2.13, "lower_mark_eV": -3.7, "upper_mark_eV": -0.8}, "Se 4p": {"electrons_per_atom": 5.0, "centre_eV": -3.17, "lower_mark_eV": -5.0, "upper_mark_eV": -0.8}, "S 3p": {"electrons_per_atom": 5.0, "centre_eV": -3.14, "lower_mark_eV": -4.8, "upper_mark_eV": -1.1}}, "shares_within_0.3_eV_of_the_valence_band_top_percent": {"Cu 3d": 36, "Se 4p": 33, "S 3p": 24, "Ca 3d": 3, "Lu 5d": 2, "the rest": 2}, "shares_within_0.3_eV_of_the_conduction_band_bottom_percent": {"Lu 5d": 52, "Ca 3d": 29, "S 3p": 5, "Cu 3d": 4, "Se 4p": 1, "the rest": 9}, "shares_of_the_highest_filled_state_percent": {"Se 4p": 42, "Cu 3d": 32, "S 3p": 22, "Ca 3d": 3, "the rest": 1}, "shares_of_the_lowest_empty_state_percent": {"Lu 5d": 52, "Ca 3d": 28, "Cu 3d": 6, "S 3p": 3, "Se 4p": 1, "the rest": 9}}, "ground_state": {"method": "r²SCAN", "program": "our DFT code", "energy_above_hull_meV_per_atom": 17, "magnetic_order": "none"}, "notes_on_the_results": {"notes": ["Part of Lu 5d lies far down, among the s bands, which pull its lower mark down to −12.9 eV, and can pull its centre too, which comes out at −4.46 eV, so neither is given as a value."]}, "run_times": {"this_property": ["Our DFT code, r²SCAN single point with density of states, 2 runs (12 atoms, 147 k-points, 1,350-point k-mesh for the density of states): 31 to 67 s each on 16 vCPUs.", "Of these, the runs added for the analysis of the shells (methods run: r²SCAN) used 8.3 vCPU-minutes.", "Of these, the runs added for the analysis of the band edges (methods run: r²SCAN) used 18 vCPU-minutes.", "A calculation may also rest on runs that weren't added for it."]}}